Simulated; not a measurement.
{"material": "amorphous Al₅₉Si₄₁ oxide", "family": "silicate glasses and oxynitrides", "design": {"base": "Al", "second": "Si", "second_percent": 41, "third": null, "third_percent": 0, "fourth": null, "fourth_percent": 0, "nitrogen": 0}, "nominal_atomic_percent": {"Al": 21.81, "O": 63.03, "Si": 15.16}, "method": "One cell of this glass, which learned potentials quenched from the melt and DFT then relaxed. One cell's values scatter about the glass's. Springs kept the hot anions from pairing. So fast a quench leaves more disorder than a real glass has, and the composition may really crystallise or unmix. VASP then calculated the cells in r²SCAN+rVV10 at one k-point, without spin. A cell counts as relaxed if no force is over 0.15 eV/Å. A learned potential proposes how the ions follow a strain or a field, and directions in which it slides are pinned. That can leave one cell's modulus a fifth too high. The moduli are Voigt's averages, an upper bound. Neighbours are counted within 1.32 times the cation's usual distance to its three nearest anions, and their means are over the cations. The mean bond length averages each kind of bond's median. The formation energy is from the elements' crystals and molecules, whose runs had their own cutoff and k-meshes, with no correction. The electrons' responses are plain r²SCAN's. The spectrum is of independent electrons on a finer mesh, with the empty bands raised by HSE06's shift. Tauc's line is fitted where α is 30,000 to 200,000 per cm, and no gap is given where it ends well below the cells' lowest transitions. The index is at 633 nm, from ε∞ in a finite field, with that spectrum's dispersion.", "check_against_measurements": {"summary": "Against measurements on dense films and bulk glasses of oxides and oxynitrides, this method's mean error, and its root-mean-square error in a change, were: density 1% low and 5% (45 cases); Young's modulus 18% low and 21% (29 cases); index 1% high and 3% (34 cases); dielectric constant κ 3% low and 37% (76 cases); Tauc gap 13% low and 23% (31 cases, and 1 with no value). Over amorphous materials of all sorts, they were 1% high and 2% for 50 bond lengths, and 1% high and 13% for 53 coordination numbers. No formation energy or thermal conductivity was compared.", "properties": {"density": {"bar": "met", "least_change_taken_as_resolved": "12%"}, "Young's modulus": {"bar": "missed, with an error in a change of 21% (23% among films), against a bar of 11% and 64% for predicting no change", "least_change_taken_as_resolved": "26%"}, "refractive index": {"bar": "missed, with an error in a change of 4.1% among films, against a bar of 3.5% and 19% for predicting no change", "least_change_taken_as_resolved": "7%"}, "dielectric constant κ": {"bar": "missed, with an error in a change of 37% (45% among films), against a bar of 15% and 90% for predicting no change", "least_change_taken_as_resolved": "57%"}, "Tauc gap": {"bar": "missed, with an error in a change of 23%, against a bar of 9% and 39% for predicting no change", "least_change_taken_as_resolved": "26%"}, "mean bond length": {"bar": "missed, with an error in a change of 2.7% among films, against a bar of 2% and 22% for predicting no change", "least_change_taken_as_resolved": "4%"}, "mean coordination number": {"bar": "missed, with an error in a change of 13% (15% among films), against a bar of 10% and 69% for predicting no change", "least_change_taken_as_resolved": "17%"}}}, "atoms_in_the_cell": {"Al": 22, "O": 65, "Si": 16}, "density_g_per_cm3": 2.78, "youngs_modulus_gpa": 114.202, "mean_coordination": 4.184, "mean_bond_length_angstrom": 1.716, "formation_energy_ev_per_atom": -3.087, "static_dielectric_constant": 6.736, "refractive_index": 1.592, "tauc_gap_ev": 6.366, "bulk_modulus_gpa": 84.232, "shear_modulus_gpa": 44.819, "electronic_dielectric_constant": 2.503, "hse06_gap_between_levels_at_gamma_ev": 5.798, "failures": [], "structure_from_the_learned_potential": {"cubic_cell_side_angstrom": 10.764, "positions_angstrom": {"Al": [[9.913, 4.792, 1.116], [7.841, 7.022, 8.128], [5.327, 1.206, 0.177], [1.66, 3.557, 1.303], [9.472, 8.76, 9.109], [0.098, 5.88, 8.936], [8.347, 10.5, 1.851], [8.073, 1.204, 9.537], [4.723, 5.848, 1.743], [3.841, 6.418, 5.166], [5.278, 4.993, 7.263], [1.27, 1.767, 8.312], [1.863, 8.102, 5.854], [10.219, 9.324, 4.177], [1.651, 0.303, 5.637], [5.145, 6.721, 9.633], [9.965, 4.313, 6.0], [9.254, 2.17, 1.547], [1.195, 5.143, 4.416], [6.167, 9.573, 9.015], [4.914, 3.991, 3.803], [8.163, 0.674, 4.467]], "O": [[10.041, 9.814, 2.414], [3.174, 6.672, 1.385], [7.693, 8.69, 8.819], [3.47, 4.989, 6.236], [10.644, 3.144, 1.334], [0.469, 0.8, 6.915], [7.048, 1.359, 5.552], [3.774, 7.096, 8.672], [8.857, 1.265, 2.972], [10.173, 9.253, 10.585], [9.485, 7.799, 4.109], [9.401, 10.528, 5.37], [5.539, 8.382, 10.311], [5.259, 9.255, 2.292], [4.38, 5.661, 3.639], [6.292, 1.61, 1.649], [7.635, 5.876, 4.225], [10.63, 2.58, 8.881], [8.785, 0.883, 0.436], [6.611, 3.27, 3.867], [8.112, 3.548, 1.568], [6.363, 6.103, 8.484], [4.818, 5.375, 10.702], [5.38, 4.11, 2.038], [1.361, 6.892, 9.998], [9.888, 4.808, 10.095], [10.149, 9.293, 7.609], [3.026, 10.507, 6.499], [5.301, 9.517, 7.503], [1.451, 5.143, 8.162], [0.836, 7.888, 1.631], [5.516, 6.253, 5.94], [10.174, 5.36, 4.494], [7.37, 10.205, 3.477], [6.484, 0.403, 9.747], [8.735, 0.618, 8.014], [2.624, 3.94, 10.659], [1.765, 3.969, 3.273], [2.522, 2.13, 1.92], [8.767, 3.215, 5.468], [8.086, 2.944, 9.356], [1.942, 0.903, 9.584], [9.212, 6.008, 2.1], [1.521, 10.337, 1.04], [1.985, 6.652, 4.799], [6.315, 8.072, 4.43], [3.874, 2.722, 4.223], [1.021, 9.428, 5.011], [2.399, 2.688, 7.402], [7.522, 9.214, 1.017], [2.522, 9.148, 9.713], [7.944, 7.148, 6.429], [5.033, 10.22, 4.845], [4.055, 0.066, 0.223], [6.096, 6.914, 1.58], [4.177, 4.37, 8.467], [9.508, 7.01, 8.823], [9.554, 4.675, 7.675], [1.589, 1.403, 4.347], [0.893, 5.331, 1.272], [5.012, 2.743, 10.312], [0.992, 4.185, 5.902], [3.67, 8.174, 5.732], [6.237, 3.806, 6.394], [1.543, 7.827, 7.53]], "Si": [[5.929, 9.462, 3.746], [9.095, 6.323, 3.644], [9.806, 10.719, 7.038], [6.662, 3.098, 2.137], [6.128, 8.441, 1.137], [7.179, 2.946, 5.463], [4.349, 9.649, 6.223], [2.367, 7.785, 8.907], [2.472, 2.424, 3.491], [6.887, 6.855, 5.288], [4.1, 4.004, 10.038], [1.67, 6.703, 0.912], [9.461, 3.638, 8.97], [0.28, 9.332, 1.154], [2.549, 10.566, 10.539], [2.26, 4.249, 7.112]]}}, "structure_relaxed_by_dft": {"cubic_cell_side_angstrom": 10.755, "positions_angstrom": {"Al": [[9.891, 4.777, 1.121], [7.84, 7.005, 8.124], [5.328, 1.196, 0.178], [1.665, 3.561, 1.31], [9.467, 8.745, 9.103], [0.103, 5.873, 8.942], [8.339, 10.493, 1.848], [8.067, 1.203, 9.529], [4.723, 5.842, 1.745], [3.834, 6.424, 5.159], [5.256, 4.998, 7.245], [1.254, 1.762, 8.299], [1.854, 8.1, 5.851], [10.208, 9.317, 4.175], [1.647, 0.305, 5.634], [5.144, 6.709, 9.621], [9.959, 4.311, 5.991], [9.265, 2.159, 1.546], [1.19, 5.146, 4.403], [6.169, 9.562, 9.008], [4.935, 4.003, 3.814], [8.155, 0.677, 4.462]], "O": [[10.028, 9.808, 2.416], [3.177, 6.669, 1.383], [7.69, 8.676, 8.812], [3.469, 4.998, 6.24], [10.649, 3.136, 1.334], [0.463, 0.797, 6.908], [7.038, 1.354, 5.552], [3.768, 7.081, 8.671], [8.86, 1.27, 2.974], [10.17, 9.239, 10.575], [9.465, 7.797, 4.109], [9.388, 10.515, 5.363], [5.535, 8.37, 10.299], [5.243, 9.246, 2.283], [4.383, 5.668, 3.635], [6.298, 1.604, 1.642], [7.619, 5.865, 4.219], [10.607, 2.571, 8.872], [8.786, 0.882, 0.43], [6.623, 3.263, 3.855], [8.126, 3.546, 1.557], [6.358, 6.092, 8.471], [4.822, 5.368, 10.697], [5.385, 4.111, 2.043], [1.358, 6.883, 10.0], [9.885, 4.797, 10.091], [10.137, 9.281, 7.601], [3.016, 10.5, 6.505], [5.309, 9.504, 7.493], [1.453, 5.136, 8.17], [0.84, 7.886, 1.642], [5.506, 6.264, 5.937], [10.16, 5.351, 4.484], [7.356, 10.212, 3.463], [6.483, 0.395, 9.743], [8.713, 0.621, 7.999], [2.62, 3.945, 10.653], [1.775, 3.969, 3.273], [2.542, 2.136, 1.917], [8.763, 3.206, 5.473], [8.063, 2.945, 9.347], [1.929, 0.895, 9.569], [9.195, 6.009, 2.089], [1.522, 10.333, 1.045], [1.98, 6.651, 4.796], [6.328, 8.077, 4.42], [3.892, 2.731, 4.227], [1.018, 9.425, 5.007], [2.386, 2.685, 7.391], [7.519, 9.204, 1.018], [2.516, 9.138, 9.703], [7.945, 7.132, 6.426], [5.02, 10.216, 4.836], [4.054, 0.058, 0.218], [6.102, 6.905, 1.582], [4.174, 4.357, 8.457], [9.505, 6.998, 8.819], [9.539, 4.671, 7.664], [1.596, 1.411, 4.348], [0.884, 5.328, 1.286], [5.005, 2.735, 10.31], [0.992, 4.201, 5.898], [3.663, 8.171, 5.73], [6.209, 3.815, 6.359], [1.531, 7.809, 7.525]], "Si": [[5.919, 9.462, 3.736], [9.081, 6.318, 3.637], [9.789, 10.707, 7.028], [6.668, 3.098, 2.126], [6.123, 8.431, 1.133], [7.171, 2.942, 5.457], [4.344, 9.645, 6.221], [2.359, 7.771, 8.902], [2.492, 2.425, 3.492], [6.881, 6.855, 5.284], [4.099, 4.001, 10.032], [1.667, 6.697, 0.921], [9.443, 3.637, 8.961], [0.278, 9.327, 1.159], [2.544, 10.555, 10.529], [2.256, 4.25, 7.108]]}}, "run_times": ["melt and quench on the learned potential PET-MAD-S 1.6 (with VASP's single points, to correct its pressure), 4 runs (100 atoms): 6,080 to 8,054 s each on 4 vCPUs (AMD EPYC).", "r²SCAN+rVV10 relaxation in VASP, 6 runs (100 to 103 atoms): 155 to 364 s each on 16 vCPUs (AMD EPYC).", "r²SCAN response to a field in VASP, 4 runs (100 to 103 atoms): 439 to 1,642 s each on 16 vCPUs (AMD EPYC, Intel Xeon).", "r²SCAN+rVV10 force constants in VASP, 4 runs (100 to 103 atoms): 349 to 525 s each on 16 vCPUs (AMD EPYC, Intel Xeon).", "r²SCAN+rVV10 elastic constants in VASP, 6 runs (100 to 103 atoms): 542 to 925 s each on 16 vCPUs (AMD EPYC).", "HSE06 levels in VASP, 4 runs (100 to 103 atoms): 79 to 111 s each on 16 vCPUs (AMD EPYC, Intel Xeon).", "r²SCAN optical spectrum in VASP, 4 runs (100 to 103 atoms): 299 to 485 s each on 16 vCPUs (AMD EPYC).", "melt and quench on the learned potential PET-MAD-S 1.6, 2 runs (100 to 103 atoms): 3,908 to 9,399 s each on 4 vCPUs (AMD EPYC, Intel Xeon)."]}